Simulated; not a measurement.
{"material": "amorphous SiO₂/largely crystalline HfO₂ with an oxide layer of 75% Tc and 25% Ge", "family": "dipole layers between amorphous silica and largely crystalline hafnia", "design": {"dopant": "Ge", "codopant": "Tc", "share": 75}, "added_cations_1e14_per_cm2": {"Ge": 1.81, "Tc": 5.44}, "method": "Learned potentials made this structure. NEP89 quenched the two films, and PET-MAD relaxed them, and then, with every mass set to 25 u, melted the middle of the stack at 5000 K, held it at 3200 K for 4.5 ps, cooled it to 1400 K in 9 ps and then to 100 K, and relaxed it. r²SCAN at 500 eV (PAW, Γ point, dipole correction) then relaxed it for up to 12 steps, towards 0.12 eV/Å. Atoms tagged 0 stayed where the potentials put them, and those tagged 2 moved as one body. The undoped stacks' and crystalline oxides' values were calculated beforehand in the DFT code, with the same PAW files. A threshold shift is the vacuum step of a blank, which is the same stack with a layer of HfO₂, less this stack's. In trials with Tc alone, no chain of bonds joined the silica to the hafnia in 8 of 11 cells. The shift of such a cell is that of two separate faces with the oxide between them, and not of a bonded gate stack.", "check_against_measurements": "This method missed its check: for six elements, differences between mean shifts were 0.32 V off, where 0.25 was allowed and predicting no change gives 0.44. That supports a large change's direction, and not its size. The other quantities are unchecked. No measured shift was compared for Ge. No measured shift was compared for Tc.", "limits": "There is no silicon channel, gate metal or fixed charge, and the layer was put at the interface by hand. The potentials have no explicit long-range electrostatics. PET-MAD's energies favour large dipoles more than r²SCAN's do, so it probably exaggerates differences between layers. The slab's free faces can set its gap. The melt's height is fixed by an assumed volume for each oxide, which the added thickness mostly repeats.", "note": "This is one small glass. Its step scatters from glass to glass by 0.6 to 1.2 V, depending on the layer, so only the mean of many is a prediction. A state's shares are as the DFT code divides it among the atoms, and another division would give other shares.", "zero_of_the_shifts": "The blank only adds HfO₂ to HfO₂, which should shift nothing, yet its vacuum step lies 0.26 ± 0.05 V from that of the stack with no layer, for an unknown cause. So the zero of these shifts is unsure by about that much, and those from the blank were mostly more negative than the measured ones.", "r2SCAN": {"vacuum_step_hafnia_less_silica_eV": -1.049, "slab_gap_eV": 1.015, "highest_filled_state_shares": {"O": 0.94, "Si": 0.0, "Hf": 0.04, "Tc": 0.01, "Ge": 0.01}, "lowest_empty_state_shares": {"O": 0.48, "Si": 0.0, "Hf": 0.02, "Tc": 0.5, "Ge": 0.0}, "threshold_shift_V": -0.569, "largest_force_left_eV_per_angstrom": 0.412, "dopants": {"Ge": {"effective_coordination_number": 4.4, "oxygen_bond_angstrom": 1.785, "share_of_its_oxygens_on_Si": 0.33, "share_of_its_oxygens_on_Hf": 0.56}, "Tc": {"effective_coordination_number": 3.82, "oxygen_bond_angstrom": 1.71, "share_of_its_oxygens_on_Si": 0.08, "share_of_its_oxygens_on_Hf": 0.25}}, "Si_O_Si_bridges": 45, "oxygens_on_one_Si": 6, "O_O_bonds": 0}, "structure_from_the_learned_potentials": {"cell_angstrom": [10.5, 10.5, 31.0], "elements": "O O O O Si O Si O O O O O Si O O Si Si Si O Si Si O O O Si O Si O O Si O O O Si O O O O O Si Si O O Si O O O O O Si Si O O O O O O Si Si O Si O O O Si Si O O Si O O Si O O Hf Hf O O O O O O O O O Hf Hf O Hf O Hf Hf Hf Hf O O Hf O Hf O O O O O O O O Hf Hf O Hf Hf Hf O O O Hf O O O O O O Hf O Hf O O O O O O Hf Hf O O O Hf O O O O Hf Hf O Tc Tc O O O O Tc O O Ge O Tc Ge O O Tc Tc O O O O O O O O O O O O O O O", "tags": "101100001101111010111001000011101101111100010001011101000000111001010010112112121122211212111222212212111212222211222221211211111212212111122212111111111111111111111111111111111", "positions_angstrom": [[4.214, 8.103, 9.829], [8.443, 6.073, 7.549], [6.244, 4.816, 12.018], [7.686, 10.336, 13.795], [9.724, 2.888, 8.031], [2.887, 0.908, 7.735], [4.263, 3.494, 6.703], [10.034, 6.24, 5.54], [0.856, 9.063, 9.857], [4.86, 9.959, 11.521], [4.219, 4.968, 6.036], [9.529, 6.754, 9.891], [3.592, 1.79, 8.967], [4.297, 5.548, 10.414], [10.423, 9.617, 14.005], [7.697, 0.242, 5.56], [1.99, 2.201, 11.732], [8.454, 5.959, 5.916], [6.98, 0.846, 11.354], [3.101, 4.194, 13.983], [4.909, 5.725, 11.931], [3.634, 6.554, 7.898], [2.22, 6.694, 5.734], [0.553, 2.854, 11.361], [1.938, 1.7, 6.649], [7.77, 4.581, 5.326], [6.352, 8.117, 5.82], [4.83, 7.526, 5.676], [7.694, 4.972, 9.821], [5.817, 0.198, 10.436], [8.505, 3.347, 11.66], [3.028, 2.708, 5.947], [8.923, 8.923, 8.738], [8.952, 5.552, 8.968], [8.655, 2.882, 6.843], [9.328, 2.05, 9.398], [5.101, 7.344, 12.161], [3.976, 5.261, 13.141], [2.719, 1.971, 10.311], [9.566, 2.297, 11.009], [7.491, 9.409, 8.203], [9.236, 10.458, 5.117], [0.541, 7.594, 7.634], [1.447, 7.962, 10.932], [6.641, 9.567, 5.088], [3.904, 3.24, 8.295], [10.012, 4.357, 8.665], [6.596, 9.672, 9.493], [6.643, 8.289, 7.403], [3.542, 6.662, 9.484], [7.741, 4.757, 11.44], [2.66, 8.525, 11.858], [7.672, 0.173, 7.195], [0.264, 7.542, 11.954], [0.144, 10.117, 7.402], [0.609, 8.67, 5.233], [5.844, 3.1, 6.532], [0.024, 8.908, 8.482], [0.727, 7.261, 6.034], [7.322, 1.73, 5.008], [9.254, 7.281, 11.429], [2.795, 3.028, 12.858], [2.012, 6.716, 10.046], [1.306, 0.767, 5.477], [0.179, 10.134, 5.771], [4.226, 8.494, 11.41], [0.671, 2.4, 7.45], [0.156, 1.813, 14.534], [3.73, 6.478, 6.3], [7.495, 7.1, 5.274], [5.002, 1.18, 9.466], [7.357, 3.101, 5.915], [7.978, 0.04, 20.423], [2.21, 5.335, 22.187], [7.347, 7.081, 25.564], [4.161, 4.044, 17.442], [0.406, 4.227, 16.74], [8.495, 1.832, 25.991], [5.948, 9.327, 15.823], [8.821, 3.583, 24.178], [3.706, 8.305, 18.235], [8.586, 4.833, 18.14], [3.244, 5.328, 25.989], [0.847, 3.579, 23.986], [0.808, 8.831, 25.944], [3.954, 8.739, 20.375], [1.101, 0.081, 21.985], [8.496, 8.83, 25.992], [6.352, 3.544, 21.828], [6.095, 3.584, 23.979], [1.236, 7.088, 21.851], [8.93, 8.754, 20.777], [1.226, 3.555, 21.85], [7.347, 3.582, 25.565], [3.25, 8.835, 25.988], [6.054, 8.833, 25.933], [4.686, 8.834, 24.458], [4.929, 8.845, 22.318], [9.938, 8.832, 24.469], [3.25, 1.832, 25.988], [7.93, 7.083, 20.334], [3.566, 3.582, 24.171], [2.708, 5.758, 17.039], [5.41, 7.506, 20.187], [10.218, 8.906, 22.337], [3.571, 7.082, 24.178], [8.524, 2.0, 18.503], [4.686, 1.834, 24.458], [7.35, 0.08, 25.565], [0.806, 1.833, 25.946], [9.938, 1.833, 24.471], [2.1, 3.58, 25.568], [6.322, 0.107, 21.861], [2.635, 10.496, 19.296], [8.819, 7.085, 24.173], [6.05, 5.332, 25.936], [2.1, 7.082, 25.569], [6.097, 7.08, 23.977], [0.849, 7.084, 23.985], [4.914, 5.322, 21.999], [3.57, 0.084, 24.172], [2.24, 1.617, 21.576], [8.517, 6.025, 12.12], [2.104, 0.081, 25.57], [7.484, 5.354, 22.112], [3.895, 1.907, 20.204], [10.223, 1.732, 22.286], [3.319, 7.95, 15.503], [4.958, 1.806, 22.352], [0.802, 5.336, 25.937], [2.832, 6.933, 20.508], [8.492, 5.334, 25.988], [4.684, 5.331, 24.46], [9.02, 5.349, 20.72], [6.054, 1.834, 25.932], [2.247, 8.998, 21.668], [10.212, 5.346, 22.344], [8.906, 1.931, 20.656], [7.508, 1.834, 22.118], [8.823, 0.082, 24.179], [0.848, 0.081, 23.989], [6.098, 0.081, 23.979], [6.39, 7.099, 21.815], [9.934, 5.335, 24.464], [4.972, 0.076, 20.321], [3.759, 7.153, 16.907], [7.562, 9.352, 15.347], [2.848, 3.708, 20.595], [8.063, 7.772, 15.107], [3.734, 3.777, 15.395], [8.389, 8.653, 11.618], [1.046, 10.48, 18.55], [8.478, 10.056, 16.58], [1.665, 4.963, 14.228], [8.195, 10.322, 12.118], [4.279, 5.222, 19.045], [0.993, 0.428, 14.076], [3.611, 5.326, 20.698], [6.174, 3.491, 17.445], [9.556, 0.844, 11.776], [0.323, 5.3, 15.436], [7.924, 3.36, 17.577], [9.366, 5.064, 14.641], [10.388, 7.124, 20.398], [3.552, 2.441, 18.278], [7.497, 8.814, 22.181], [8.417, 3.059, 16.019], [10.368, 3.582, 20.407], [0.806, 9.081, 17.673], [0.774, 1.35, 17.643], [10.497, 10.479, 20.088], [0.338, 6.892, 15.974], [7.89, 3.647, 20.425], [5.446, 3.046, 20.174], [1.789, 0.723, 12.434], [5.278, 6.424, 16.672], [2.156, 0.112, 15.242]]}, "structure_after_r2SCAN": {"cell_angstrom": [10.5, 10.5, 31.0], "elements": "O O O O Si O Si O O O O O Si O O Si Si Si O Si Si O O O Si O Si O O Si O O O Si O O O O O Si Si O O Si O O O O O Si Si O O O O O O Si Si O Si O O O Si Si O O Si O O Si O O Hf Hf O O O O O O O O O Hf Hf O Hf O Hf Hf Hf Hf O O Hf O Hf O O O O O O O O Hf Hf O Hf Hf Hf O O O Hf O O O O O O Hf O Hf O O O O O O Hf Hf O O O Hf O O O O Hf Hf O Tc Tc O O O O Tc O O Ge O Tc Ge O O Tc Tc O O O O O O O O O O O O O O O", "tags": "101100001101111010111001000011101101111100010001011101000000111001010010112112121122211212111222212212111212222211222221211211111212212111122212111111111111111111111111111111111", "positions_angstrom": [[4.189, 8.066, 9.843], [8.443, 6.073, 7.549], [6.189, 4.778, 11.995], [7.686, 10.278, 13.867], [9.724, 2.888, 8.031], [2.887, 0.908, 7.735], [4.263, 3.494, 6.703], [10.034, 6.24, 5.54], [0.845, 9.055, 9.859], [4.843, 9.896, 11.539], [4.219, 4.968, 6.036], [9.497, 6.752, 9.885], [3.587, 1.779, 8.937], [4.238, 5.509, 10.413], [10.384, 9.694, 14.017], [7.697, 0.242, 5.56], [1.899, 2.119, 11.556], [8.454, 5.959, 5.916], [6.921, 0.802, 11.43], [2.903, 4.05, 13.714], [4.841, 5.669, 11.936], [3.634, 6.554, 7.898], [2.22, 6.694, 5.734], [0.465, 2.813, 11.313], [1.938, 1.7, 6.649], [7.77, 4.581, 5.326], [6.352, 8.117, 5.82], [4.83, 7.526, 5.676], [7.66, 4.966, 9.795], [5.783, 0.171, 10.47], [8.409, 3.294, 11.594], [3.028, 2.708, 5.947], [8.921, 8.927, 8.745], [8.934, 5.541, 8.968], [8.655, 2.882, 6.843], [9.28, 2.021, 9.361], [5.051, 7.284, 12.176], [3.903, 5.198, 13.144], [2.534, 1.883, 10.119], [9.484, 2.256, 10.975], [7.491, 9.409, 8.203], [9.236, 10.458, 5.117], [0.541, 7.594, 7.634], [1.411, 7.935, 10.929], [6.641, 9.567, 5.088], [3.904, 3.24, 8.295], [10.012, 4.357, 8.665], [6.588, 9.702, 9.487], [6.643, 8.289, 7.403], [3.507, 6.634, 9.483], [7.683, 4.728, 11.415], [2.624, 8.486, 11.854], [7.672, 0.173, 7.195], [0.216, 7.537, 11.945], [0.144, 10.117, 7.402], [0.609, 8.67, 5.233], [5.844, 3.1, 6.532], [0.024, 8.908, 8.482], [0.727, 7.261, 6.034], [7.322, 1.73, 5.008], [9.21, 7.255, 11.426], [2.862, 2.958, 12.507], [1.971, 6.698, 10.031], [1.306, 0.767, 5.477], [0.179, 10.134, 5.771], [4.19, 8.441, 11.425], [0.671, 2.4, 7.45], [0.351, 1.919, 14.328], [3.73, 6.478, 6.3], [7.495, 7.1, 5.274], [4.96, 1.191, 9.545], [7.357, 3.101, 5.915], [6.575, -0.185, 19.562], [0.826, 5.105, 21.394], [5.941, 6.829, 24.713], [3.225, 3.593, 17.173], [0.052, 4.052, 16.381], [7.088, 1.579, 25.141], [5.614, 9.368, 15.557], [7.415, 3.33, 23.328], [2.537, 8.207, 17.484], [7.746, 4.764, 17.563], [1.838, 5.075, 25.139], [-0.559, 3.326, 23.135], [-0.598, 8.578, 25.094], [2.568, 8.474, 19.626], [-0.311, -0.204, 21.138], [7.09, 8.577, 25.141], [4.946, 3.299, 20.91], [4.689, 3.331, 23.128], [-0.191, 6.855, 21.023], [7.537, 8.502, 19.89], [-0.154, 3.3, 21.048], [5.941, 3.329, 24.715], [1.844, 8.582, 25.138], [4.648, 8.58, 25.082], [3.28, 8.581, 23.608], [3.563, 8.606, 21.503], [8.532, 8.58, 23.619], [1.843, 1.58, 25.137], [6.543, 6.823, 19.499], [2.16, 3.329, 23.32], [2.214, 5.603, 16.114], [4.021, 7.24, 19.424], [8.807, 8.639, 21.486], [2.164, 6.83, 23.328], [7.614, 1.803, 17.658], [3.28, 1.581, 23.608], [5.944, -0.172, 24.714], [-0.601, 1.581, 25.096], [8.532, 1.58, 23.62], [0.694, 3.328, 24.718], [4.968, -0.157, 21.016], [1.164, 10.221, 18.672], [7.413, 6.832, 23.323], [4.644, 5.08, 25.085], [0.694, 6.829, 24.719], [4.69, 6.828, 23.126], [-0.557, 6.832, 23.134], [3.525, 5.062, 21.251], [2.164, -0.168, 23.321], [0.824, 1.372, 20.851], [8.468, 5.993, 12.09], [0.698, -0.171, 24.72], [6.101, 5.042, 21.212], [2.46, 1.579, 19.495], [8.804, 1.441, 21.448], [2.936, 7.871, 14.757], [3.567, 1.611, 21.455], [-0.604, 5.084, 25.086], [1.404, 6.71, 19.699], [7.086, 5.082, 25.138], [3.277, 5.079, 23.61], [7.665, 5.105, 19.837], [4.648, 1.582, 25.082], [0.867, 8.731, 20.953], [8.835, 5.123, 21.488], [7.541, 1.674, 19.826], [6.1, 1.622, 21.246], [7.416, -0.171, 23.328], [-0.558, -0.172, 23.139], [4.691, -0.172, 23.128], [5.041, 6.832, 20.999], [8.528, 5.082, 23.614], [3.596, -0.191, 19.521], [3.115, 7.093, 16.234], [7.246, 9.205, 15.265], [1.479, 3.449, 19.83], [7.55, 7.625, 14.862], [3.304, 3.433, 15.12], [8.324, 8.617, 11.654], [-0.289, 10.03, 17.711], [8.055, 9.6, 16.741], [1.396, 4.707, 13.728], [8.159, 10.284, 12.145], [2.979, 5.068, 18.437], [1.041, 0.43, 13.963], [2.177, 5.105, 20.001], [5.309, 3.407, 16.93], [9.495, 0.81, 11.761], [0.019, 4.945, 14.942], [7.034, 3.304, 16.958], [9.185, 4.416, 14.077], [9.004, 6.896, 19.533], [2.177, 2.03, 17.571], [6.124, 8.574, 21.319], [7.441, 3.177, 15.351], [8.994, 3.303, 19.629], [-0.027, 8.616, 16.892], [-0.332, 0.833, 16.68], [9.108, 10.12, 19.24], [-0.245, 6.584, 15.237], [6.501, 3.372, 19.446], [4.011, 2.816, 19.192], [1.742, 0.638, 12.273], [4.748, 6.701, 16.45], [2.263, 0.107, 15.058]]}, "run_times": ["melt and quench of 2 cells with the learned potential PET-MAD, 64 runs (177 atoms): 2,318 to 9,558 s each on 4 vCPUs (AMD EPYC, Intel Xeon).", "r²SCAN relaxation, 124 runs (177 atoms): 171 to 2,116 s each on 16 vCPUs (AMD EPYC, Intel Xeon).", "HSE06 single point, 3 runs (177 atoms): 938 to 993 s each on 16 vCPUs (AMD EPYC)."]}